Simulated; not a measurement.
{"conductor": "CoSi2 (fluorite)", "grain_boundary": "asymmetric 61.9° boundary (1 -5 5)/(-7 -1 1) (Σ17)", "guest": "C", "series": ["One C atom in each repeat of the asymmetric 61.9° boundary (1 -5 5)/(-7 -1 1) (Σ17) of CoSi2 (fluorite)"], "method_of_the_energies": "Plane-wave PAW DFT in our DFT code, at 0 K, without vibrations or spin–orbit coupling. The periodic cell has 236 atoms, and two boundaries about 15 Å apart, which an inversion makes alike. r²SCAN relaxed its atoms (to 0.015 eV/Å, on a coarser mesh, and without the program's test for saddles) and its third vector. The energies are single points on a mesh of 20 k-points in the whole zone, in a single layer along the normal, with a Gaussian smearing of 0.15 eV extrapolated to none, and with the search for lower electronic states on. Those in PBEsol and RPBE are on r²SCAN's structures, scaled evenly to each method's own bulk volume. The plane waves fade out smoothly around 540 eV in r²SCAN, 510 eV in PBEsol and 510 eV in RPBE. The segregation energy is the cost of moving the guest to the boundary from the perfect crystal, so a negative one favours the boundary. In the perfect crystal the guest is taken as an added atom, and has the lowest of 8 forms that r²SCAN relaxed, in holes that a learned potential proposed, or from starts based on forms that our separate searches had found in other cells. That cell is fixed, and has 144 sites and 80 k-points. Any of the host's formula units that are gained or lost count at the bulk's energy. The clean boundary has the same cutoffs and k-points.", "method_of_the_resistance": "Landauer transmission at zero bias between two semi-infinite perfect crystals, from plane-wave PAW DFT in our DFT code, in r²SCAN, PBEsol and LAK (the meta-GGA of Lebeda, Aschebrock and Kümmel), all on one structure. The junction's potential comes from a slab of 358 atoms, with about 15 Å or more of each crystal, k-points that span 38 Å or more, a Gaussian smearing of 0.1 eV and no search for lower electronic states. Each crystal's potential comes from a bulk run of its own. The plane waves fade out smoothly around 540 eV in r²SCAN, 510 eV in PBEsol and 570 eV in LAK. The conductance per area, G, is averaged over the electrons' energies at 300 K, with the atoms at rest, and is summed over 58 inequivalent k-points in r²SCAN, on a fixed mesh of 14×8. With G₁ and G₂ the perfect crystals' ballistic conductances, the specific resistance is 1/G − (1/G₁ + 1/G₂)/2, a formula that takes the arriving electrons' directions to be randomised. 1 fΩ m² is 10⁻¹⁵ Ω m². The junction is one boundary of the periodic cell, cut midway to the next on each side, and not relaxed again. The program's second, refined self-consistent run was left out.", "structure_found_by": "The clean boundary is the lowest that r²SCAN relaxed after a search on learned potentials. The learned potential PET-MAD relaxed one C atom in each of 222 of the boundary's holes, which gave 107 unlike sites that lie within 4 Å of its plane and beside a disturbed atom. This series takes that potential's three lowest, and others spread evenly over its ranks. This one was number 56 from the lowest, and r²SCAN relaxed it, with no annealing. The guests repeat with the cell.", "tests": "For three lone O and C atoms at such boundaries in Ru and Cu, finer meshes at the boundary changed the segregation energy by at most 0.025 eV (2.5%). A finer sum over k-points, with 15 Å of each crystal in place of 11, changed the added resistance by at most 3% of itself. Thicker grains weren't tested with a guest. Without one, grains about 1.7 times as thick changed the resistance by 7% in MoSi2, by 4% in Cu and by under 2% in seven other conductors. On 15 ordered grain boundaries in 11 conductors, 25 Å of each crystal in the slab changed the resistance by at most 0.5%. As a second code, SIESTA with TBtrans repeated 21 of our smaller general boundaries and faults in PBEsol, on the same structures and by the same formula. Of those, 9 had guests, and all were drawn at random. Our DFT code's whole resistance differed from SIESTA's by a median 0.9%, and by at most 19%.", "lab_check": "We found no usable measurement of what a known amount of an impurity adds to a boundary's resistance. On elemental metals' clean boundaries this method missed its lab check, as in earlier studies, since real polycrystals resisted up to several times as much. These energies haven't been compared with measurements.", "geometry": {"chosen": "At random, from the boundaries with unlike planes on the two sides that fit a small periodic cell, are turned by over 15° and lie over 10° from a symmetric one, leaving out those near Σ3 to Σ11. It stands for a general boundary, but isn't a draw from a real film's.", "lower grain": {"plane": "(1 -5 5)", "along_x": "[0 -1 -1]"}, "upper grain": {"plane": "(-7 -1 1)", "along_x": "[0 -1 -1]"}, "disorientation_deg": 61.9, "that_smallest_equivalent_rotation's_axis_from_the_boundary's_normal_deg": 37, "sigma": 17, "largest_strain_of_either_grain_in_the_plane_percent": 0.0, "r²SCAN_lattice_constants_A": [5.316, 5.316, 5.316]}, "doubts": ["Some of these results are doubtful; see the notes after them."], "guests_per_nm2": 0.99, "segregation_energy_eV": {"r²SCAN": 0.85, "PBEsol": 0.89, "RPBE": 0.55}, "resistance": {"r²SCAN": {"specific_resistance_fOhm_m2": 3.0, "conductance_per_fOhm_m2": 0.2348, "perfect_crystal's_ballistic_conductance_per_fOhm_m2": {"lower grain": 0.8, "upper grain": 0.792}, "percent_of_channels_reflected": {"lower grain": 70.7, "upper grain": 70.4}, "percent_that_must_reflect_for_want_of_a_channel_at_the_same_wavevector_of_this_cell": {"lower grain": 6.0, "upper grain": 5.0}, "change_in_the_resistance_on_every_other_k_point_percent": 1.5}, "PBEsol": {"specific_resistance_fOhm_m2": 2.86, "conductance_per_fOhm_m2": 0.2436, "perfect_crystal's_ballistic_conductance_per_fOhm_m2": {"lower grain": 0.806, "upper grain": 0.801}, "percent_of_channels_reflected": {"lower grain": 69.8, "upper grain": 69.6}, "percent_that_must_reflect_for_want_of_a_channel_at_the_same_wavevector_of_this_cell": {"lower grain": 6.0, "upper grain": 5.0}, "change_in_the_resistance_on_every_other_k_point_percent": 1.6}, "LAK": {"specific_resistance_fOhm_m2": 3.19, "conductance_per_fOhm_m2": 0.2244, "perfect_crystal's_ballistic_conductance_per_fOhm_m2": {"lower grain": 0.796, "upper grain": 0.784}, "percent_of_channels_reflected": {"lower grain": 71.8, "upper grain": 71.4}, "percent_that_must_reflect_for_want_of_a_channel_at_the_same_wavevector_of_this_cell": {"lower grain": 6.0, "upper grain": 5.0}, "change_in_the_resistance_on_every_other_k_point_percent": 1.4}}, "its_range_across_methods_as_percent_of_their_mean": 10.9, "resistivity_that_one_such_boundary_across_a_line_every_10_nm_would_add_uOhm_cm": {"r²SCAN": 30.0, "PBEsol": 28.6, "LAK": 31.9}, "the_clean_boundary": {"r²SCAN_energy_J_m2": 1.13, "specific_resistance_fOhm_m2": {"r²SCAN": 2.97, "PBEsol": 2.86, "LAK": 3.09}}, "added_resistance": {"fOhm_m2": {"r²SCAN": 0.04, "PBEsol": 0.0, "LAK": 0.1}, "as_percent_of_the_clean": {"r²SCAN": 1.2, "PBEsol": 0.1, "LAK": 3.3}, "agreement": "It's within our margin of 1.5% in some of the methods.", "fOhm_m2_on_every_other_k_point": {"r²SCAN": 0.03, "PBEsol": 0.0, "LAK": 0.11}}, "the_boundary": {"about": "In r²SCAN, against the perfect crystal with as many atoms. An atom is disturbed if its dozen or so nearest neighbours lie, as a root mean square, over 0.23 Å from their places on either side, where one of the wrong element counts as missing. Those counts, the distances and the holes are of the host's atoms alone. A guest's neighbours reach to 1.25 times its shortest bond to another element, allowing for the atoms' sizes.", "guests": [{"height_over_the_boundary's_plane_A": 2.2, "neighbours_A": [["Si", 1.8], ["Si", 1.96], ["Si", 1.98], ["Co", 2.05], ["Co", 2.08]], "Voronoi_volume_A3": 9.6}], "the_guest_in_the_bulk": {"sort": "an added atom, 0.3 Å from a site of Co, which leaves 1 Co over 1 Å from any site", "neighbours_A": [["Si", 2.09], ["Si", 2.11], ["Si", 2.11], ["Si", 2.11], ["Si", 2.24], ["Si", 2.59], ["Si", 2.59]], "Voronoi_volume_A3": 10.4}, "farthest_that_a_host_atom_moved_A": 0.59, "with_the_guests": {"repeat's_area_A2": 100.9, "excess_volume_A3_per_A2": 0.24, "disturbed_atoms_per_nm2": 67.4, "thickness_of_their_layer_A": 9.5, "change_in_pairs_within_2.48_A_per_nm2": {"Si–Si": 11.9, "Si–Co": -16.8, "Co–Co": 0.0}, "shortest_distances_A": {"Si–Si": {"here": 2.25, "in_the_bulk": 2.66}, "Si–Co": {"here": 2.18, "in_the_bulk": 2.3}, "Co–Co": {"here": 2.55, "in_the_bulk": 3.76}}, "roomiest_hole's_distance_to_its_atoms_A": {"here": 2.3, "in_the_bulk": 2.3}}, "clean": {"repeat's_area_A2": 100.9, "excess_volume_A3_per_A2": 0.18, "disturbed_atoms_per_nm2": 66.4, "thickness_of_their_layer_A": 9.1, "change_in_pairs_within_2.48_A_per_nm2": {"Si–Si": 5.9, "Si–Co": -12.9, "Co–Co": 0.0}, "shortest_distances_A": {"Si–Si": {"here": 2.29, "in_the_bulk": 2.66}, "Si–Co": {"here": 2.17, "in_the_bulk": 2.3}, "Co–Co": {"here": 2.54, "in_the_bulk": 3.76}}, "roomiest_hole's_distance_to_its_atoms_A": {"here": 2.3, "in_the_bulk": 2.3}}}, "structure": {"repeat_in_the_plane_A": [[7.5173, 0.0, 0.0], [1.8793, 13.4211, 0.0]], "lower_crystal": {"fills_the_heights_below_A": 0.0, "vectors_A": [[-3.7586, 0.0, 0.0], [-1.8793, -13.4211, 0.0], [0.0, 5.2632, 0.7443]], "atoms_A": [["Co", 3.759, 10.79, -0.372], ["Si", 1.879, 12.105, -0.186], ["Si", -1.879, 14.737, 0.186]]}, "atoms_between_A": [["Si", 3.763, 1.317, 0.232], ["Si", 7.519, 1.318, 0.232], ["Co", 1.882, 2.677, 0.414], ["Co", 5.641, 2.676, 0.435], ["Si", 7.519, 4.009, 0.715], ["Si", 3.76, 4.007, 0.716], ["Si", 7.521, 6.583, 0.98], ["Si", 3.761, 6.582, 0.983], ["Co", 5.639, 7.902, 1.006], ["Co", 1.884, 7.903, 1.012], ["Si", 3.76, 9.215, 1.238], ["Si", 7.521, 9.21, 1.251], ["Si", 3.762, 11.753, 1.662], ["Si", 7.521, 11.745, 1.671], ["Co", 1.875, 13.054, 1.87], ["Co", 5.646, 13.055, 1.87], ["Si", 1.88, 0.986, 1.982], ["Si", 5.639, 0.998, 2.013], ["Si", 1.886, 3.741, 2.446], ["Si", 5.641, 3.746, 2.466], ["Si", 5.638, 6.507, 2.84], ["Si", 1.886, 6.505, 2.843], ["Co", 7.523, 5.169, 2.863], ["Co", 3.762, 5.164, 2.866], ["Si", 5.639, 9.034, 2.899], ["Si", 1.89, 9.031, 2.909], ["Co", 3.765, 10.17, 3.467], ["Co", 7.521, 10.148, 3.489], ["Si", 1.88, 11.557, 3.575], ["Si", 5.65, 11.56, 3.576], ["Si", 7.515, 0.701, 3.88], ["Si", 3.776, 0.702, 3.88], ["Co", 1.884, 1.994, 4.003], ["Co", 5.642, 2.02, 4.068], ["Si", 7.516, 3.29, 4.168], ["Si", 3.761, 3.295, 4.188], ["Si", 7.525, 6.713, 4.567], ["Si", 3.759, 6.681, 4.591], ["Co", 5.644, 7.982, 4.828], ["Co", 1.889, 7.987, 4.841], ["Si", 3.77, 11.348, 5.382], ["Si", 7.533, 11.365, 5.383], ["Si", 1.895, 0.457, 5.644], ["Si", 1.875, 3.583, 5.708], ["Si", 5.655, 0.562, 5.751], ["Co", 7.534, 4.879, 5.777], ["Co", 1.887, 12.599, 5.797], ["Co", 5.661, 12.592, 5.801], ["Si", 5.639, 3.571, 5.806], ["Co", 3.732, 4.852, 5.843], ["Si", 7.528, 8.971, 6.046], ["Si", 3.758, 8.963, 6.048], ["Si", 5.632, 6.124, 6.235], ["Si", 1.876, 6.151, 6.286], ["Si", 5.648, 10.607, 6.921], ["Si", 1.891, 10.619, 6.936], ["Co", 5.638, 8.444, 7.336], ["Co", 1.885, 8.442, 7.389], ["Si", 1.899, 2.135, 7.435], ["Si", 7.447, 0.721, 7.577], ["Si", 3.892, 0.686, 7.579], ["Si", 5.693, 2.533, 7.836], ["Si", 7.509, 4.717, 8.014], ["Si", 3.367, 4.559, 8.151], ["Co", 5.677, 12.121, 8.483], ["Co", 1.899, 12.16, 8.488], ["Si", 5.631, 6.514, 8.617], ["Si", 1.873, 6.5, 8.692], ["C", 2.054, 3.27, 8.823], ["Si", 7.511, 8.256, 8.841], ["Si", 3.774, 8.246, 8.851], ["Co", 7.62, 2.591, 9.054], ["Co", 3.892, 2.41, 9.125], ["Si", 5.659, 9.991, 9.315], ["Si", 1.901, 10.012, 9.323], ["Co", 5.679, 4.311, 9.525], ["Si", 3.791, 11.908, 9.714], ["Si", 7.552, 11.901, 9.73], ["Co", 7.496, 6.126, 9.846], ["Co", 3.798, 6.099, 9.855], ["Si", 0.064, 0.364, 10.115], ["Si", 3.82, 0.306, 10.125], ["Si", 5.73, 2.117, 10.486], ["Si", 1.955, 2.262, 10.527], ["Co", 7.543, 9.743, 10.586], ["Co", 3.781, 9.753, 10.586], ["Si", 7.616, 4.063, 10.917], ["Si", 3.768, 4.042, 10.935], ["Si", 1.897, 5.883, 11.226], ["Si", 5.66, 5.958, 11.283], ["Co", 1.933, 0.125, 11.374], ["Co", 5.705, 0.069, 11.408], ["Si", 3.786, 7.693, 11.584], ["Si", 7.54, 7.695, 11.593], ["Si", 5.664, 9.544, 11.934], ["Si", 1.908, 9.54, 11.935], ["Co", 5.696, 3.789, 12.094], ["Co", 1.927, 3.773, 12.191], ["Si", 3.804, 11.386, 12.268], ["Si", 7.563, 11.353, 12.281], ["Si", 5.687, 13.233, 12.692], ["Si", 1.945, 13.23, 12.7], ["Co", 1.906, 7.447, 12.884], ["Co", 5.664, 7.478, 12.924], ["Si", 5.69, 1.666, 13.067], ["Si", 1.934, 1.656, 13.107], ["Si", 3.824, 3.505, 13.469], ["Si", 7.55, 3.506, 13.47], ["Co", 1.934, 11.12, 13.594], ["Co", 5.677, 11.125, 13.594], ["Si", 5.677, 5.353, 13.826], ["Si", 1.919, 5.353, 13.846], ["Si", 3.784, 7.202, 14.215], ["Si", 7.553, 7.202, 14.216], ["Co", 7.555, 1.393, 14.373], ["Co", 3.827, 1.392, 14.374], ["Si", 1.925, 9.028, 14.576], ["Si", 5.679, 9.045, 14.6]], "upper_crystal": {"fills_the_heights_above_A": 14.754, "vectors_A": [[-3.7586, 0.0, 0.0], [1.8794, -13.4211, 0.0], [0.0, 3.6842, 0.7443]], "atoms_A": [["Co", 5.683, 10.079, 18.848], ["Si", 3.804, 10.342, 17.545], ["Si", 0.045, 10.869, 14.94]]}}, "notes_on_the_results": {"doubts": ["Atoms in the middle between the two boundaries lie up to 0.2 Å from the crystal's sites, so the junction is strained where it meets the perfect crystals, and a longer cell may give other values.", "In r²SCAN, PBEsol and LAK: a crystal's potential in the slab strays from its bulk's by over 0.15 eV somewhere, so the slab may be too short."]}, "run_times": ["relaxations of the guest in the boundary's holes, on the learned potential PET-MAD (236 atoms): 1,039 s on 32 vCPUs (AMD EPYC).", "r²SCAN relaxation of the boundary with its guest, in our DFT code (236 atoms): 447 s on 16 vCPUs (Intel Xeon Platinum 8488C).", "r²SCAN single points of the grains' perfect crystals, in our DFT code (3 atoms): 8 s on one H200.", "r²SCAN relaxation of the clean boundary, in our DFT code (234 atoms): 9 s on one H200.", "relaxations of the guest in the perfect crystal's holes, on the learned potential PET-MAD (145 atoms): 310 s on 32 vCPUs (AMD EPYC).", "r²SCAN relaxation of the guest in the perfect crystal, in our DFT code, 8 runs (145 atoms): 11 to 16 s each on one H100.", "r²SCAN single point of the perfect supercell, in our DFT code, 2 runs (144 atoms): 8 to 59 s each on one H200.", "r²SCAN single point of the guest in the perfect crystal, in our DFT code, 4 runs (145 atoms): 69 to 75 s each on one H100.", "PBEsol relaxation of the bulk, in our DFT code (3 atoms): 7 s on 16 vCPUs (AMD EPYC).", "PBEsol single point of the guest in the perfect crystal, in our DFT code (145 atoms): 41 s on one H100.", "PBEsol single point of the perfect supercell, in our DFT code (144 atoms): 26 s on one H200.", "RPBE relaxation of the bulk, in our DFT code (3 atoms): 10 s on 16 vCPUs (AMD EPYC).", "RPBE single point of the guest in the perfect crystal, in our DFT code (145 atoms): 44 s on one H100.", "RPBE single point of the perfect supercell, in our DFT code (144 atoms): 36 s on one H200.", "r²SCAN single point of the bicrystal with its guests, in our DFT code (236 atoms): 3,728 s on 32 vCPUs (AMD EPYC 9755).", "r²SCAN single points of the grains' perfect crystals, in our DFT code (3 atoms): 17 s on one H100.", "PBEsol single point of the bicrystal with its guests, in our DFT code (236 atoms): 1,218 s on 32 vCPUs (Intel Xeon).", "PBEsol single points of the grains' perfect crystals, in our DFT code (3 atoms): 12 s on one H100.", "RPBE single point of the bicrystal with its guests, in our DFT code (236 atoms): 649 s on 32 vCPUs (AMD EPYC).", "RPBE single points of the grains' perfect crystals, in our DFT code (3 atoms): 12 s on one H100.", "r²SCAN single point of the bicrystal, in our DFT code (234 atoms): 55 s on one H100.", "PBEsol single point of the bicrystal, in our DFT code (234 atoms): 28 s on one H100.", "RPBE single point of the bicrystal, in our DFT code (234 atoms): 45 s on one H100.", "r²SCAN transmission in our DFT code, 2 runs (357 to 358 atoms): 184 to 209 s each on one H100.", "PBEsol transmission in our DFT code, 2 runs (357 to 358 atoms): 169 to 174 s each on one H100.", "LAK transmission in our DFT code, 2 runs (357 to 358 atoms): 197 to 200 s each on one H100.", "r²SCAN relaxation of the boundary with its guests taken out again, in our DFT code (234 atoms): 150 s on 16 vCPUs (AMD EPYC)."]}